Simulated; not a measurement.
{"formula": "MnIrPtGa", "space_group": "I-4m2", "property": "magnetic ground state among collinear orders", "method": {"name": "r²SCAN", "program": "dft", "known_error": "On metals of V to Ni other than oxides and halides in our tests, it told rightly whether a magnet has a net moment or is an antiferromagnet in 82 of 96, made strong magnets' net moments 14% too large on average, and gave moments to 13 of 22 that have no magnetic order. Its competing phases and elements may have used any of our builds. Put on one zero, their energies agreed within 0.13 meV per atom in nine of ten, but about one magnetic run in fifty ended in another state."}, "notes": ["The moments are spins alone, and a site's is that within a sphere whose radius is about 0.4 of its atom's shortest bond.", "The values with spin–orbit coupling rest on a further run, with no atom moved and the spins started along c. All the others leave it out.", "Plain r²SCAN's moments in the antiferromagnetic metals that we tested were about right where the measured ones are large, but 1 to 2 μB too high where those are about 2 μB or less. Plain r²SCAN also gives moments, small or large, to many metals that have no magnetic order."], "caution": "Some of these results are doubtful; see the notes after them.", "structure": {"cell": {"a": 4.043, "c": 6.967}, "sites": [["Mn", "2a", 0, 0, 0], ["Ir", "2c", 0, 0.5, 0.25], ["Pt", "2d", 0, 0.5, 0.75], ["Ga", "2b", 0, 0, 0.5]], "relaxed_in": "r²SCAN", "starting_structure": "a calculated one from the Alexandria database"}, "values": {"magnetic_order": "antiferromagnetic", "kind_of_order_is_decided_in_this_method": true, "net_moment_μB_per_formula_unit": 0.0, "site_moments_μB": {"Mn": [3.86, -3.86], "Ga": [0.04, -0.04]}, "with_spin_orbit": {"sizes_of_spin_moments_μB": {"Mn": 3.84}}, "without_it_on_the_same_k_points": {"sizes_of_spin_moments_μB": {"Mn": 3.86}}, "list_of_orders": [{"order": "the ground state's order (spins opposed in none of the Mn–Mn pairs at 4.08 Å, all at 4.48 Å and none at 6.84 Å)", "energy_meV_per_magnetic_atom": -103}, {"order": "spins opposed in half of the Mn–Mn pairs at 4.08 Å, half at 4.48 Å and all at 6.84 Å", "energy_meV_per_magnetic_atom": -29}, {"order": "spins opposed in none of the Mn–Mn pairs at 4.08 Å, half at 4.48 Å and all at 6.84 Å", "energy_meV_per_magnetic_atom": -14.6}, {"order": "spins opposed in all of the Mn–Mn pairs at 4.08 Å, half at 4.48 Å and none at 6.84 Å", "energy_meV_per_magnetic_atom": -2.0}, {"order": "parallel spins", "energy_meV_per_magnetic_atom": 0}]}, "ground_state": {"method": "r²SCAN", "program": "dft", "energy_above_hull_meV_per_atom": 9}, "notes_on_the_results": {"notes": ["By their coarse meshes of k-points, the list's energies can be several meV off.", "Spins are parallel out to 4.04 Å, and opposed in all of the Mn–Mn pairs at 4.51 Å and in none at 5.72 Å. The spins form alternating (001) layers, 3.5 Å apart.", "This is the lowest state found from seven collinear starts. The list's distances and energies, per Mn, are from rougher runs with fewer k-points, on the structure relaxed from parallel spins. With the two compared states relaxed and with the full k-points, this state lies 111 meV per Mn below parallel spins. The list leaves out further states, from +5.8 up."]}}